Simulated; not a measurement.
{"formula": "MgPt2Si", "space_group": "Cmcm", "property": "orbital make-up of the electronic states", "method": {"name": "r²SCAN, with Löwdin's projections of the states", "program": "our DFT code", "known_error": "In our tests on 61 crystals, our DFT code and VASP agreed within 0.05 eV on a centre and 1 point on a share nine times in ten, but another choice of orbitals often changes a share by 10 to 60% of itself, and typically moves a centre by 0.1 eV, or by 0.3 for an early metal's d and 0.7 for a metal's p."}, "notes": ["Our DFT code projects the states on free atoms' orbitals, made orthogonal by Löwdin's method, and our own script averages over energy, so counts and shares are approximate.", "A shell's centre is the mean energy of the middle 80% of its filled states, over all its element's atoms, and its marks are the means around their 10% and 90% points. Its count includes its share of the bonds, so a formally empty shell has one too.", "Energies are from the Fermi level, and states are counted down to −12 eV, or −17 for Si 3p. A shell may have gaps between its marks, so its centre is a mean and needn't be a level. Weight in a distant band can pull a mark far out, and the centre too.", "Densities of states are of both spins, and are converged to about 5%, except beside narrow peaks and in dips. Those at the Fermi level are averaged over about 0.1 eV, so beside a steep edge they take in its tail.", "These states are calculated without spin–orbit coupling, which would split Pt 5d."], "caution": "Some of these results are doubtful; see the notes after them.", "structure": {"cell": {"a": 3.393, "b": 10.383, "c": 6.995}, "sites": [["Mg", "4c", 0, 0.0311, 0.25], ["Pt", "8f", 0, 0.3636, 0.0434], ["Si", "4c", 0, 0.7605, 0.25]], "relaxed_in": "r²SCAN", "starting_structure": "a calculated one from the Open Quantum Materials Database"}, "values": {"filled_shells": {"Pt 5d": {"electrons_per_atom": 9.1, "centre_eV": -3.99, "lower_mark_eV": -6.3, "upper_mark_eV": -1.8}, "Si 3p": {"electrons_per_atom": 3.0, "centre_eV": -5.08, "lower_mark_eV": -7.6, "upper_mark_eV": -1.0}}, "states_at_the_fermi_level_per_eV_per_atom": 0.22, "mean_states_per_eV_per_atom_in_ranges_from_the_fermi_level": {"−1.5 to 0 eV": 0.36, "−0.3 to 0 eV": 0.22, "0 to 0.3 eV": 0.24, "0 to 1.5 eV": 0.26}, "shares_at_the_fermi_level_percent": {"Pt 5d": 31, "Si 3p": 29, "the rest": 40}, "states_at_the_fermi_level_per_eV_per_atom_of_its_element": {"Pt 5d": 0.14, "Si 3p": 0.25}}, "ground_state": {"method": "r²SCAN", "program": "our DFT code", "energy_above_hull_meV_per_atom": 13, "magnetic_order": "none"}, "notes_on_the_results": {"notes": ["Within 1.5 eV of the Fermi level the density of states, per eV and atom and averaged over about 0.1 eV, is highest (0.72) at the lower end of that range. Within 1.5 eV of the Fermi level it is lowest (0.22) at −0.10 eV.", "The rest of the states lies in shells that aren't named, such as most elements' outer s, or in no orbital, as between the atoms. At the Fermi level it is so large that the named shells are a poor description. Most metals' empty p shells aren't projected on, so their neighbours' counts and shares take in part of that weight."]}, "run_times": {"this_property": ["Our DFT code, r²SCAN single point with density of states (8 atoms, 605 k-points, 4,000-point k-mesh for the density of states): 25 s on 16 vCPUs (AMD EPYC)."]}}